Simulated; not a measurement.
{"formula": "Sr2Bi4Sb", "space_group": "Fmmm", "property": "electric field gradients and quadrupole couplings", "method": {"name": "r²SCAN+rVV10", "program": "dft", "known_error": "In our tests on 74 crystals, 83 quadrupole couplings of various elements lay typically 10% from the measured ones, and within 25% four times in five, though small ones can be far off."}, "notes": ["The gradients are for atoms at rest. Vzz is the tensor's principal value of largest size. A coupling is the size of eQVzz/h, for the isotope's tabulated quadrupole moment Q (Stone, IAEA, INDC(NDS)-0833, 2021, and for Bi arXiv:2503.19488). A site's number counts its element's sites in the structure's order. The gradients are calculated with harder PAW data than usual, which can change the gradients at elements other than Bi by about a tenth.", "Spin–orbit coupling is left out, which can move the gradients at and beside Bi and Sb. In our tests it moved some heavy elements' by next to nothing, and Bi's in Bi₂Se₃ by over half."], "caution": "Some of these results are doubtful; see the notes after them.", "values": {"sites": {"Sr": {"Vzz_1e21_V_per_m2": 3.16, "asymmetry": 0.45, "isotope": "87Sr", "quadrupole_coupling_size_MHz": 23.3, "highest_NQR_line_MHz": 3.82}, "Bi1": {"Vzz_1e21_V_per_m2": -69.5, "asymmetry": 0.97, "isotope": "209Bi", "quadrupole_coupling_size_MHz": 709, "highest_NQR_line_MHz": 109}, "Bi2": {"Vzz_1e21_V_per_m2": -68.1, "asymmetry": 0.93, "Vzz_axis": "at 79° to its shortest bond (to Bi)", "isotope": "209Bi", "quadrupole_coupling_size_MHz": 695, "highest_NQR_line_MHz": 107}, "Sb": {"Vzz_1e21_V_per_m2": 24.8, "asymmetry": 0.05, "isotope": "121Sb", "quadrupole_coupling_size_MHz": 326, "highest_NQR_line_MHz": 97.7}}}, "structure": {"cell": {"a": 9.545, "b": 9.647, "c": 10.314}, "sites": [["Sr", "8e", 0.25, 0.25, 0], ["Bi", "8c", 0, 0.25, 0.25], ["Bi", "8d", 0.25, 0, 0.25], ["Sb", "4a", 0, 0, 0]], "relaxed_in": "r²SCAN+rVV10", "starting_structure": "a calculated one from the Alexandria database"}, "ground_state": {"method": "r²SCAN+rVV10", "program": "dft", "energy_above_hull_meV_per_atom": 109, "magnetic_order": "none"}, "notes_on_the_results": {"notes": ["By Löwdin's projections, Bi1's p orbital along the axis of Vzz holds 1.31 electrons, and the two across it 0.99 each on average; Bi2's p orbital along the axis of Vzz holds 1.31 electrons, and the two across it 0.99 each on average. These counts move charge from anions to cations, so they compare only between sites with like neighbours, and to about 0.03 electron. In our tests such counts followed large changes of a gradient, but not always those of about 10%.", "At Sr and Sb, a coarser mesh of k-points may change the gradient by up to a quarter, or by 0.04 × 10²¹ V/m² where it is small.", "Where the asymmetry is near 1, Vzz's sign and axis say little."]}, "run_times": {"this_property": ["r²SCAN+rVV10 single point with electric field gradients, 2 runs (7 atoms, 800 eV cutoff): 29 s (800 k-points) and 50 s (12×12×12 k-mesh) on 16 vCPUs (AMD EPYC).", "r²SCAN+rVV10 single point (7 atoms, 384 k-points): 35 s on 4 vCPUs (AMD EPYC).", "Together these used 23 vCPU-minutes."]}}